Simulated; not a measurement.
{"material": "amorphous Be₀.₈Ta₀.₂O₁.₁₁N₀.₁₂ on Ge", "family": "amorphous insulators on silicon, germanium and other cubic channels", "design": {"channel": "Ge", "host": "Be", "guest": "Ta", "share": 0.2, "nitrogen": 0.1}, "what": "one periodic stack of amorphous Be₀.₈Ta₀.₂O₁.₁₁N₀.₁₂ and Ge(001), with two interfaces", "formula": "Be60Ta15Ge88N11O97", "method": "A stack is periodic, with two abrupt interfaces on Ge(001), and has no native oxide, interlayer, hydrogen or fixed charge. The insulator has just enough extra anions to take the electrons of the faces' cut bonds. The insulator was melted and quenched between the faces by the learned potential PET-MAD, with every mass set to 25 u, under restraints that keep the channel whole, its back bonds free of anions, the anions apart and the film unpolarised. Then r²SCAN relaxed it for up to about eight steps at one k-point, with the channel's inner planes held, and lined up the two sides by the potentials at their atoms. The insulator's edges are medians over 6 cells of the glass alone, which PET-MAD quenched and r²SCAN relaxed. They are from PBE0 with 1/ε∞ of exact exchange, in one snapshot of PET-MAD's zero-point and 300 K vibrations. The channel's edges are HSE06's at r²SCAN's lattice, with the valence edge raised as spin–orbit coupling raises r²SCAN's. The code is our DFT code, but for the channel's lattice and spin–orbit shift and the glass's ε∞, which are VASP's.", "check_against_measurements": {"summary": "This method failed its check, against internal photoemission from one group on 12 channels and photoemission from seven groups on silicon. Between channels, a change in the insulator's conduction edge over the channel's valence edge was 0.68 eV off (root mean square), where 0.5 was allowed and predicting no change gives 0.70. A change of insulator was 0.69 eV off for electrons, against 0.64, and 0.87 for holes, against 0.92. Without silica, both were about twice as far off as predicting no change. Against internal photoemission, the conduction edges of insulators other than silica lay 0.5 eV too low on silicon, on average, and 0.5 eV too high on germanium. Barriers for holes were 0.7 eV too high on average, and Al₂O₃'s and HfO₂'s on silicon 0.9 to 2.3 eV too high. Nine of the alloy channels weren't compared, SiGe among them. The channel's gap, which the barrier for electrons subtracts, is unchecked, as are the density, the permittivity and the bonds.", "properties": {}}, "caveats": ["The potential feels no long-range field, and it sets where the ions near the interface end up, and so the interface's dipole. Melting eight pairs again in r²SCAN moved their mean barriers by up to 0.7 eV, and the standard errors leave that out.", "A stack has a gap if r²SCAN gives it over 0.3 eV at its one k-point. The others are averaged in, and the mean is unsound if they are the majority.", "By our own rule, a cell is partly crystallised if its cations' strongest Bragg peak is over half a perfect crystal's. Glassy ones have 0.15 to 0.4 of it, and some lie between.", "The hybrid's gaps of these glasses can miss those of real films by about 2 eV either way. Silica's is 9.9 eV against a measured 8.9 (Afanas'ev and Stesmans, 2000)."], "this_stack": {"electron_barrier_ev": 2.344, "hole_barrier_ev": 3.001, "r2scan_gap_at_one_k_point_ev": 0.764}, "mean_of_all_stacks": {"electron_barrier_ev": 2.541, "hole_barrier_ev": 2.804, "percent_with_a_gap": 90.0}, "partly_crystallised": false, "strongest_bragg_peak_of_the_cations": 0.118, "mean_atom_of_the_channel_faces": {"bonds_to_insulator_anions": 2.062, "bonds_to_insulator_cations": 0.125, "bonds_along_the_face": 0.0, "share_with_under_four_bonds": 0.0}, "largest_force_left_ev_angstrom": 0.066, "quench_ps": 15.0, "structure_from_learned_potential": {"lattice_angstrom": [[11.361, 0.0, 0.0], [0.0, 11.361, 0.0], [0.0, 0.0, 31.179]], "sites_fractional": [["Ge", 0.0142, 0.0474, 0.4566], ["Ge", 0.2416, 0.246, 0.4512], ["Ge", 0.0242, 0.5267, 0.4651], ["Ge", 0.2307, 0.7408, 0.4498], ["Ge", 0.4904, 0.0266, 0.4578], ["Ge", 0.7108, 0.2332, 0.4498], ["Ge", 0.413, 0.4898, 0.4754], ["Ge", 0.7345, 0.748, 0.4597], ["Ge", 0.1145, 0.3809, 0.4122], ["Ge", 0.3743, 0.1338, 0.4052], ["Ge", 0.1143, 0.8892, 0.4121], ["Ge", 0.3676, 0.6135, 0.4104], ["Ge", 0.5965, 0.3916, 0.4147], ["Ge", 0.8608, 0.1279, 0.4075], ["Ge", 0.6117, 0.8767, 0.4145], ["Ge", 0.871, 0.6251, 0.4159], ["Ge", 0.9951, 0.2514, 0.3651], ["Ge", 0.249, 0.9994, 0.3648], ["Ge", 0.9959, 0.7503, 0.3675], ["Ge", 0.2442, 0.494, 0.3642], ["Ge", 0.5051, 0.2569, 0.3631], ["Ge", 0.7431, 0.9914, 0.3651], ["Ge", 0.4974, 0.7467, 0.367], ["Ge", 0.7473, 0.494, 0.3685], ["Ge", 0.125, 0.125, 0.3188], ["Ge", 0.375, 0.375, 0.3188], ["Ge", 0.125, 0.625, 0.3188], ["Ge", 0.375, 0.875, 0.3188], ["Ge", 0.625, 0.125, 0.3188], ["Ge", 0.875, 0.375, 0.3188], ["Ge", 0.625, 0.625, 0.3188], ["Ge", 0.875, 0.875, 0.3188], ["Ge", 0.0, 0.0, 0.2733], ["Ge", 0.25, 0.25, 0.2733], ["Ge", 0.0, 0.5, 0.2733], ["Ge", 0.25, 0.75, 0.2733], ["Ge", 0.5, 0.0, 0.2733], ["Ge", 0.75, 0.25, 0.2733], ["Ge", 0.5, 0.5, 0.2733], ["Ge", 0.75, 0.75, 0.2733], ["Ge", 0.125, 0.375, 0.2277], ["Ge", 0.375, 0.125, 0.2277], ["Ge", 0.125, 0.875, 0.2277], ["Ge", 0.375, 0.625, 0.2277], ["Ge", 0.625, 0.375, 0.2277], ["Ge", 0.875, 0.125, 0.2277], ["Ge", 0.625, 0.875, 0.2277], ["Ge", 0.875, 0.625, 0.2277], ["Ge", 0.0, 0.25, 0.1822], ["Ge", 0.25, 0.0, 0.1822], ["Ge", 0.0, 0.75, 0.1822], ["Ge", 0.25, 0.5, 0.1822], ["Ge", 0.5, 0.25, 0.1822], ["Ge", 0.75, 0.0, 0.1822], ["Ge", 0.5, 0.75, 0.1822], ["Ge", 0.75, 0.5, 0.1822], ["Ge", 0.125, 0.125, 0.1366], ["Ge", 0.375, 0.375, 0.1366], ["Ge", 0.125, 0.625, 0.1366], ["Ge", 0.375, 0.875, 0.1366], ["Ge", 0.625, 0.125, 0.1366], ["Ge", 0.875, 0.375, 0.1366], ["Ge", 0.625, 0.625, 0.1366], ["Ge", 0.875, 0.875, 0.1366], ["Ge", 0.0074, 0.9926, 0.0956], ["Ge", 0.2603, 0.246, 0.0909], ["Ge", 0.0098, 0.4968, 0.09], ["Ge", 0.2616, 0.7428, 0.0886], ["Ge", 0.5104, 0.9934, 0.0889], ["Ge", 0.7557, 0.2465, 0.0908], ["Ge", 0.5062, 0.4995, 0.0896], ["Ge", 0.7574, 0.7483, 0.0911], ["Ge", 0.1516, 0.3842, 0.0455], ["Ge", 0.389, 0.1225, 0.0448], ["Ge", 0.1351, 0.8796, 0.0503], ["Ge", 0.4015, 0.6317, 0.0395], ["Ge", 0.6393, 0.3768, 0.0448], ["Ge", 0.8964, 0.1229, 0.0521], ["Ge", 0.6545, 0.8835, 0.0429], ["Ge", 0.899, 0.6374, 0.0473], ["Ge", 0.0387, 0.233, 0.0109], ["Ge", 0.2336, 0.0212, 0.0046], ["Ge", 0.0135, 0.773, 0.0003], ["Ge", 0.3044, 0.4729, 0.9972], ["Ge", 0.5074, 0.2562, 0.9996], ["Ge", 0.8129, 0.9914, 0.9984], ["Ge", 0.5548, 0.7495, 0.9943], ["Ge", 0.7618, 0.5242, 0.0049], ["Be", 0.1953, 0.6466, 0.9376], ["Ta", 0.7339, 0.0506, 0.8364], ["O", 0.5442, 0.4705, 0.5009], ["O", 0.5068, 0.1255, 0.5589], ["N", 0.3799, 0.5654, 0.8619], ["O", 0.1705, 0.4065, 0.7186], ["O", 0.8057, 0.7255, 0.8242], ["O", 0.1539, 0.0743, 0.72], ["Be", 0.9122, 0.3929, 0.9346], ["Be", 0.1061, 0.1047, 0.857], ["Be", 0.794, 0.2328, 0.5351], ["O", 0.9235, 0.6582, 0.6465], ["O", 0.7029, 0.0099, 0.7058], ["O", 0.7968, 0.6366, 0.7162], ["N", 0.8167, 0.1856, 0.8135], ["Ta", 0.2711, 0.7008, 0.8571], ["O", 0.9499, 0.454, 0.6989], ["O", 0.1324, 0.1291, 0.9839], ["O", 0.7211, 0.2222, 0.7383], ["O", 0.5474, 0.4251, 0.623], ["O", 0.3261, 0.7207, 0.9209], ["N", 0.6187, 0.9964, 0.7956], ["Be", 0.2822, 0.0237, 0.7061], ["Be", 0.1642, 0.5604, 0.7157], ["O", 0.4666, 0.1832, 0.7558], ["O", 0.6907, 0.5179, 0.562], ["O", 0.5724, 0.2013, 0.9514], ["O", 0.1751, 0.9215, 0.5457], ["Ta", 0.2416, 0.6544, 0.6283], ["O", 0.338, 0.1317, 0.6861], ["O", 0.1228, 0.0145, 0.8082], ["Be", 0.422, 0.4332, 0.6058], ["O", 0.3722, 0.396, 0.7855], ["O", 0.0461, 0.2299, 0.8442], ["O", 0.2754, 0.1286, 0.5639], ["Be", 0.9292, 0.329, 0.6764], ["O", 0.4127, 0.278, 0.8789], ["O", 0.7714, 0.8049, 0.6676], ["O", 0.0234, 0.0279, 0.8925], ["Be", 0.0106, 0.0922, 0.7043], ["Be", 0.3985, 0.0507, 0.5513], ["O", 0.2725, 0.5268, 0.9455], ["Be", 0.321, 0.8854, 0.5244], ["Ta", 0.0143, 0.3672, 0.5658], ["O", 0.8229, 0.8508, 0.4893], ["Be", 0.9445, 0.7081, 0.841], ["N", 0.5319, 0.8426, 0.9484], ["Be", 0.9331, 0.4736, 0.806], ["O", 0.146, 0.6343, 0.8874], ["Be", 0.6088, 0.8281, 0.9015], ["Be", 0.9398, 0.2682, 0.8125], ["Be", 0.0736, 0.6596, 0.7904], ["Be", 0.8641, 0.831, 0.7956], ["N", 0.5373, 0.8924, 0.6496], ["O", 0.848, 0.331, 0.5649], ["Be", 0.3509, 0.1494, 0.8839], ["O", 0.1345, 0.6389, 0.4804], ["Be", 0.2996, 0.3951, 0.5338], ["Be", 0.2455, 0.6481, 0.5236], ["O", 0.1093, 0.8109, 0.6256], ["O", 0.8845, 0.953, 0.825], ["O", 0.1995, 0.6929, 0.569], ["O", 0.8187, 0.8693, 0.7502], ["O", 0.3981, 0.902, 0.5676], ["O", 0.6222, 0.8121, 0.7295], ["O", 0.8029, 0.3146, 0.6572], ["Be", 0.5441, 0.2569, 0.9022], ["O", 0.3934, 0.3361, 0.5714], ["Be", 0.8698, 0.1998, 0.9419], ["N", 0.3872, 0.9807, 0.7998], ["O", 0.6275, 0.3426, 0.8054], ["O", 0.0286, 0.2298, 0.6848], ["O", 0.22, 0.2244, 0.778], ["Be", 0.7913, 0.6476, 0.6646], ["O", 0.0163, 0.3589, 0.7805], ["O", 0.2824, 0.9324, 0.9624], ["O", 0.9717, 0.0155, 0.5116], ["O", 0.0155, 0.433, 0.9043], ["Ta", 0.6625, 0.5454, 0.9132], ["Be", 0.8536, 0.9806, 0.7185], ["O", 0.9536, 0.9613, 0.6807], ["N", 0.6537, 0.1613, 0.8763], ["Be", 0.0441, 0.4259, 0.7376], ["O", 0.3368, 0.339, 0.4852], ["Ta", 0.3494, 0.4096, 0.8445], ["O", 0.9217, 0.7789, 0.8873], ["O", 0.6068, 0.1251, 0.4799], ["O", 0.3857, 0.9979, 0.4997], ["Be", 0.5583, 0.7213, 0.7604], ["O", 0.426, 0.7507, 0.7708], ["Be", 0.0686, 0.5229, 0.8725], ["Be", 0.4482, 0.2121, 0.7038], ["O", 0.1879, 0.4068, 0.8418], ["Be", 0.6525, 0.8888, 0.6795], ["Be", 0.312, 0.4412, 0.7355], ["O", 0.7067, 0.5477, 0.648], ["O", 0.7378, 0.9128, 0.8843], ["O", 0.8575, 0.2815, 0.9036], ["O", 0.3058, 0.7649, 0.4999], ["Be", 0.3844, 0.8825, 0.7615], ["Be", 0.2693, 0.9927, 0.8322], ["Ta", 0.6601, 0.3855, 0.667], ["Be", 0.6282, 0.5594, 0.6045], ["O", 0.3435, 0.7584, 0.6517], ["O", 0.0495, 0.5844, 0.748], ["O", 0.216, 0.6845, 0.7993], ["O", 0.3597, 0.3263, 0.7118], ["Be", 0.1456, 0.8201, 0.5771], ["O", 0.1312, 0.5943, 0.6681], ["O", 0.1839, 0.3464, 0.5539], ["Be", 0.6296, 0.5609, 0.5206], ["O", 0.5738, 0.2315, 0.6794], ["Be", 0.2703, 0.2639, 0.5845], ["Ta", 0.206, 0.2487, 0.6889], ["N", 0.9195, 0.8839, 0.9723], ["O", 0.7195, 0.5184, 0.8554], ["Be", 0.6248, 0.1428, 0.5345], ["N", 0.9038, 0.8872, 0.5872], ["Be", 0.5015, 0.9287, 0.8249], ["O", 0.351, 0.9112, 0.7145], ["Be", 0.4162, 0.8569, 0.6743], ["Be", 0.0186, 0.9277, 0.8117], ["Be", 0.76, 0.7699, 0.7197], ["O", 0.2424, 0.106, 0.8625], ["Ta", 0.726, 0.3222, 0.8513], ["O", 0.4224, 0.0561, 0.9076], ["O", 0.7601, 0.0994, 0.5447], ["Be", 0.7136, 0.5511, 0.747], ["O", 0.1052, 0.6856, 0.9704], ["Ta", 0.5349, 0.8339, 0.5938], ["O", 0.3176, 0.5308, 0.5206], ["O", 0.8872, 0.3801, 0.8388], ["Ta", 0.9035, 0.9343, 0.9109], ["O", 0.6652, 0.8878, 0.5602], ["Ta", 0.3932, 0.8975, 0.9174], ["Ta", 0.1264, 0.0864, 0.5399], ["O", 0.2962, 0.5766, 0.7313], ["O", 0.8143, 0.2698, 0.4882], ["O", 0.3962, 0.3533, 0.9808], ["Be", 0.356, 0.2642, 0.7642], ["Be", 0.0011, 0.5408, 0.6551], ["Be", 0.3209, 0.6681, 0.7646], ["O", 0.008, 0.7889, 0.8028], ["Be", 0.4851, 0.0708, 0.7811], ["O", 0.8, 0.4822, 0.9493], ["O", 0.6336, 0.6226, 0.7788], ["Be", 0.5089, 0.2615, 0.5623], ["O", 0.6191, 0.3754, 0.8991], ["Ta", 0.8157, 0.941, 0.5407], ["Be", 0.1305, 0.3045, 0.8089], ["O", 0.0317, 0.1892, 0.5718], ["O", 0.6403, 0.284, 0.5484], ["Ta", 0.9437, 0.8308, 0.6409], ["O", 0.548, 0.6725, 0.5961], ["O", 0.0147, 0.4482, 0.6159], ["O", 0.6484, 0.4356, 0.7254], ["N", 0.1404, 0.142, 0.4806], ["Be", 0.6773, 0.9297, 0.7508], ["Be", 0.6646, 0.145, 0.7036], ["O", 0.6526, 0.6748, 0.4969], ["O", 0.8315, 0.5217, 0.7772], ["O", 0.5103, 0.5592, 0.9321], ["O", 0.6702, 0.6375, 0.9807], ["O", 0.915, 0.09, 0.7407], ["O", 0.2748, 0.8699, 0.8641], ["Be", 0.7807, 0.7721, 0.8707], ["Be", 0.3841, 0.5871, 0.9184], ["Be", 0.8221, 0.1657, 0.7616], ["Be", 0.6725, 0.1282, 0.9278], ["Be", 0.9736, 0.3247, 0.876], ["Be", 0.1638, 0.1, 0.771], ["O", 0.0025, 0.4704, 0.5176], ["O", 0.511, 0.8597, 0.8671], ["N", 0.7982, 0.074, 0.9466], ["O", 0.3299, 0.5236, 0.6186], ["O", 0.9372, 0.2885, 0.9723], ["Be", 0.7218, 0.39, 0.5596], ["O", 0.6834, 0.7081, 0.8977], ["Be", 0.9065, 0.5619, 0.734], ["O", 0.0042, 0.5801, 0.8309], ["Be", 0.7386, 0.6022, 0.8117], ["Be", 0.6483, 0.3237, 0.7575], ["O", 0.2269, 0.2758, 0.6329]]}, "structure_after_r2scan": {"lattice_angstrom": [[11.361, 0.0, 0.0], [0.0, 11.361, 0.0], [0.0, 0.0, 31.179]], "sites_fractional": [["Ge", 0.0019, 0.0524, 0.4542], ["Ge", 0.2302, 0.2496, 0.4488], ["Ge", 0.012, 0.5298, 0.4619], ["Ge", 0.2162, 0.7459, 0.4477], ["Ge", 0.4807, 0.0312, 0.4557], ["Ge", 0.7001, 0.2398, 0.4475], ["Ge", 0.393, 0.4979, 0.4751], ["Ge", 0.7227, 0.7499, 0.4575], ["Ge", 0.1057, 0.3844, 0.4106], ["Ge", 0.3668, 0.1392, 0.404], ["Ge", 0.105, 0.8953, 0.4107], ["Ge", 0.3552, 0.6193, 0.4098], ["Ge", 0.5878, 0.401, 0.4133], ["Ge", 0.8499, 0.1323, 0.406], ["Ge", 0.6037, 0.8796, 0.4136], ["Ge", 0.8614, 0.628, 0.4145], ["Ge", 0.9917, 0.2494, 0.3639], ["Ge", 0.2471, 0.999, 0.3638], ["Ge", 0.9936, 0.749, 0.3665], ["Ge", 0.241, 0.4927, 0.3632], ["Ge", 0.5052, 0.2578, 0.3625], ["Ge", 0.7404, 0.9897, 0.364], ["Ge", 0.494, 0.7454, 0.3662], ["Ge", 0.7441, 0.492, 0.3667], ["Ge", 0.125, 0.125, 0.3188], ["Ge", 0.375, 0.375, 0.3188], ["Ge", 0.125, 0.625, 0.3188], ["Ge", 0.375, 0.875, 0.3188], ["Ge", 0.625, 0.125, 0.3188], ["Ge", 0.875, 0.375, 0.3188], ["Ge", 0.625, 0.625, 0.3188], ["Ge", 0.875, 0.875, 0.3188], ["Ge", 0.0, 0.0, 0.2733], ["Ge", 0.25, 0.25, 0.2733], ["Ge", 0.0, 0.5, 0.2733], ["Ge", 0.25, 0.75, 0.2733], ["Ge", 0.5, 0.0, 0.2733], ["Ge", 0.75, 0.25, 0.2733], ["Ge", 0.5, 0.5, 0.2733], ["Ge", 0.75, 0.75, 0.2733], ["Ge", 0.125, 0.375, 0.2277], ["Ge", 0.375, 0.125, 0.2277], ["Ge", 0.125, 0.875, 0.2277], ["Ge", 0.375, 0.625, 0.2277], ["Ge", 0.625, 0.375, 0.2277], ["Ge", 0.875, 0.125, 0.2277], ["Ge", 0.625, 0.875, 0.2277], ["Ge", 0.875, 0.625, 0.2277], ["Ge", 0.0, 0.25, 0.1822], ["Ge", 0.25, 0.0, 0.1822], ["Ge", 0.0, 0.75, 0.1822], ["Ge", 0.25, 0.5, 0.1822], ["Ge", 0.5, 0.25, 0.1822], ["Ge", 0.75, 0.0, 0.1822], ["Ge", 0.5, 0.75, 0.1822], ["Ge", 0.75, 0.5, 0.1822], ["Ge", 0.125, 0.125, 0.1366], ["Ge", 0.375, 0.375, 0.1366], ["Ge", 0.125, 0.625, 0.1366], ["Ge", 0.375, 0.875, 0.1366], ["Ge", 0.625, 0.125, 0.1366], ["Ge", 0.875, 0.375, 0.1366], ["Ge", 0.625, 0.625, 0.1366], ["Ge", 0.875, 0.875, 0.1366], ["Ge", 0.0032, 0.9957, 0.0955], ["Ge", 0.2558, 0.2487, 0.0906], ["Ge", 0.0059, 0.4992, 0.09], ["Ge", 0.2576, 0.7452, 0.089], ["Ge", 0.506, 0.9962, 0.0891], ["Ge", 0.7516, 0.2493, 0.0908], ["Ge", 0.5031, 0.501, 0.0893], ["Ge", 0.7533, 0.7504, 0.091], ["Ge", 0.1419, 0.3831, 0.0441], ["Ge", 0.3809, 0.1227, 0.044], ["Ge", 0.127, 0.8787, 0.05], ["Ge", 0.3925, 0.6313, 0.0389], ["Ge", 0.6319, 0.3757, 0.0434], ["Ge", 0.8872, 0.1222, 0.0512], ["Ge", 0.6447, 0.8823, 0.0422], ["Ge", 0.8902, 0.6363, 0.046], ["Ge", 0.0279, 0.2319, 0.0095], ["Ge", 0.2226, 0.0223, 0.0045], ["Ge", 0.0019, 0.7745, 0.0005], ["Ge", 0.2937, 0.4745, 0.9965], ["Ge", 0.4949, 0.2588, 0.9989], ["Ge", 0.7998, 0.9921, 0.9979], ["Ge", 0.5419, 0.7493, 0.9938], ["Ge", 0.7486, 0.5261, 0.0043], ["Be", 0.1801, 0.6461, 0.9367], ["Ta", 0.7144, 0.0506, 0.8349], ["O", 0.5204, 0.4788, 0.5026], ["O", 0.4918, 0.1296, 0.5556], ["N", 0.3573, 0.5641, 0.8597], ["O", 0.1489, 0.4046, 0.7164], ["O", 0.785, 0.7277, 0.8224], ["O", 0.1339, 0.0755, 0.7177], ["Be", 0.8945, 0.3914, 0.9339], ["Be", 0.0866, 0.1042, 0.8551], ["Be", 0.7895, 0.2329, 0.532], ["O", 0.9045, 0.6598, 0.6445], ["O", 0.6822, 0.0129, 0.7041], ["O", 0.7782, 0.6388, 0.7144], ["N", 0.7972, 0.1851, 0.8118], ["Ta", 0.251, 0.7002, 0.856], ["O", 0.93, 0.4535, 0.6967], ["O", 0.122, 0.1284, 0.9826], ["O", 0.7042, 0.2267, 0.7359], ["O", 0.5285, 0.4274, 0.6202], ["O", 0.3093, 0.719, 0.9189], ["N", 0.5989, 0.9963, 0.794], ["Be", 0.2619, 0.0244, 0.7033], ["Be", 0.1431, 0.5592, 0.7143], ["O", 0.4433, 0.1779, 0.7528], ["O", 0.6774, 0.5214, 0.5596], ["O", 0.5546, 0.2006, 0.9501], ["O", 0.1555, 0.9255, 0.5447], ["Ta", 0.2204, 0.6568, 0.626], ["O", 0.3174, 0.1311, 0.682], ["O", 0.1013, 0.0146, 0.8061], ["Be", 0.4028, 0.4365, 0.6031], ["O", 0.3546, 0.3938, 0.7826], ["O", 0.0261, 0.2297, 0.8429], ["O", 0.2607, 0.1301, 0.5613], ["Be", 0.9076, 0.329, 0.6739], ["O", 0.3957, 0.2748, 0.8772], ["O", 0.751, 0.8069, 0.6652], ["O", 0.0017, 0.0266, 0.8899], ["Be", 0.99, 0.094, 0.7019], ["Be", 0.3842, 0.0534, 0.5487], ["O", 0.2569, 0.5266, 0.9448], ["Be", 0.3094, 0.8874, 0.522], ["Ta", 0.9978, 0.3703, 0.563], ["O", 0.8079, 0.8521, 0.4886], ["Be", 0.9232, 0.7106, 0.8388], ["N", 0.5152, 0.8399, 0.9472], ["Be", 0.913, 0.4744, 0.8044], ["O", 0.1252, 0.6358, 0.8867], ["Be", 0.589, 0.8239, 0.9006], ["Be", 0.9206, 0.2675, 0.8111], ["Be", 0.054, 0.662, 0.7882], ["Be", 0.8426, 0.8327, 0.7932], ["N", 0.5176, 0.895, 0.6476], ["O", 0.8319, 0.3339, 0.5622], ["Be", 0.3327, 0.1482, 0.8822], ["O", 0.1182, 0.6442, 0.4774], ["Be", 0.2808, 0.3969, 0.5314], ["Be", 0.2229, 0.6521, 0.5217], ["O", 0.0896, 0.8126, 0.6247], ["O", 0.8629, 0.9536, 0.8213], ["O", 0.1759, 0.6961, 0.5668], ["O", 0.7988, 0.8703, 0.7475], ["O", 0.3822, 0.9054, 0.5652], ["O", 0.6019, 0.8136, 0.7272], ["O", 0.782, 0.3163, 0.6539], ["Be", 0.5263, 0.2561, 0.9013], ["O", 0.3745, 0.3383, 0.569], ["Be", 0.855, 0.1982, 0.9405], ["N", 0.3675, 0.9772, 0.7982], ["O", 0.6114, 0.3445, 0.8032], ["O", 0.0072, 0.2301, 0.6818], ["O", 0.2007, 0.2218, 0.7763], ["Be", 0.7731, 0.6493, 0.6627], ["O", 0.9967, 0.3569, 0.7786], ["O", 0.2669, 0.932, 0.9616], ["O", 0.9575, 0.0186, 0.5089], ["O", 0.9942, 0.4353, 0.9027], ["Ta", 0.6459, 0.5447, 0.9126], ["Be", 0.8335, 0.9825, 0.7163], ["O", 0.9333, 0.9655, 0.6781], ["N", 0.6352, 0.161, 0.8751], ["Be", 0.0226, 0.4184, 0.735], ["O", 0.3231, 0.3437, 0.483], ["Ta", 0.3339, 0.4061, 0.8419], ["O", 0.903, 0.7791, 0.8854], ["O", 0.5968, 0.1299, 0.4773], ["O", 0.3732, 0.9993, 0.4967], ["Be", 0.5382, 0.7219, 0.7582], ["O", 0.4054, 0.749, 0.7677], ["Be", 0.0384, 0.5333, 0.8734], ["Be", 0.4271, 0.2112, 0.7014], ["O", 0.1748, 0.3978, 0.8392], ["Be", 0.6318, 0.8917, 0.6778], ["Be", 0.2918, 0.4388, 0.7342], ["O", 0.6885, 0.5501, 0.6459], ["O", 0.7215, 0.9138, 0.8832], ["O", 0.8393, 0.2807, 0.9024], ["O", 0.2886, 0.7673, 0.4985], ["Be", 0.363, 0.8809, 0.7594], ["Be", 0.2518, 0.9911, 0.8314], ["Ta", 0.64, 0.3877, 0.6645], ["Be", 0.6132, 0.5623, 0.602], ["O", 0.3255, 0.7608, 0.6478], ["O", 0.029, 0.588, 0.7459], ["O", 0.1957, 0.6849, 0.798], ["O", 0.3382, 0.3249, 0.7093], ["Be", 0.124, 0.824, 0.5758], ["O", 0.1127, 0.5938, 0.6664], ["O", 0.1662, 0.3435, 0.5504], ["Be", 0.612, 0.5668, 0.5193], ["O", 0.5529, 0.2334, 0.6777], ["Be", 0.2529, 0.2647, 0.5819], ["Ta", 0.1861, 0.2485, 0.6858], ["N", 0.9057, 0.8835, 0.9719], ["O", 0.7016, 0.519, 0.8543], ["Be", 0.6111, 0.1505, 0.5319], ["N", 0.8904, 0.8907, 0.585], ["Be", 0.4817, 0.9268, 0.8241], ["O", 0.3299, 0.9116, 0.7121], ["Be", 0.3956, 0.8581, 0.672], ["Be", 0.9968, 0.9288, 0.8094], ["Be", 0.7393, 0.7714, 0.7175], ["O", 0.2231, 0.1052, 0.8609], ["Ta", 0.7075, 0.3218, 0.8497], ["O", 0.4043, 0.0535, 0.9053], ["O", 0.7462, 0.1045, 0.542], ["Be", 0.6948, 0.5539, 0.7451], ["O", 0.0909, 0.6894, 0.9687], ["Ta", 0.5185, 0.837, 0.5918], ["O", 0.2924, 0.5334, 0.519], ["O", 0.8683, 0.3799, 0.8371], ["Ta", 0.8857, 0.9328, 0.9111], ["O", 0.6509, 0.8926, 0.5597], ["Ta", 0.3752, 0.896, 0.9166], ["Ta", 0.1107, 0.09, 0.5376], ["O", 0.2751, 0.5742, 0.7299], ["O", 0.8065, 0.2717, 0.4857], ["O", 0.3857, 0.3564, 0.9793], ["Be", 0.3351, 0.2609, 0.7624], ["Be", 0.9826, 0.5429, 0.6527], ["Be", 0.3003, 0.6658, 0.7632], ["O", 0.9874, 0.7897, 0.8006], ["Be", 0.464, 0.0679, 0.7791], ["O", 0.7845, 0.4804, 0.9488], ["O", 0.6144, 0.6243, 0.777], ["Be", 0.4914, 0.2659, 0.5593], ["O", 0.6018, 0.3752, 0.8981], ["Ta", 0.8003, 0.9451, 0.5388], ["Be", 0.1127, 0.3015, 0.8074], ["O", 0.0127, 0.1915, 0.569], ["O", 0.6214, 0.2901, 0.5451], ["Ta", 0.924, 0.8336, 0.6392], ["O", 0.5343, 0.6757, 0.5929], ["O", 0.9982, 0.4527, 0.6128], ["O", 0.6309, 0.4396, 0.723], ["N", 0.1285, 0.1449, 0.478], ["Be", 0.657, 0.9314, 0.7489], ["Be", 0.6445, 0.1486, 0.702], ["O", 0.6343, 0.6773, 0.4931], ["O", 0.8121, 0.5214, 0.7753], ["O", 0.4937, 0.5617, 0.9299], ["O", 0.6546, 0.6358, 0.9793], ["O", 0.895, 0.0915, 0.7385], ["O", 0.2558, 0.87, 0.8634], ["Be", 0.7619, 0.7746, 0.8694], ["Be", 0.3664, 0.5854, 0.9167], ["Be", 0.803, 0.1674, 0.7598], ["Be", 0.6551, 0.1276, 0.9267], ["Be", 0.9538, 0.3258, 0.8745], ["Be", 0.1434, 0.0985, 0.7689], ["O", 0.9887, 0.4723, 0.5143], ["O", 0.4931, 0.8562, 0.8658], ["N", 0.7819, 0.0733, 0.9455], ["O", 0.3101, 0.5273, 0.615], ["O", 0.927, 0.2852, 0.97], ["Be", 0.7049, 0.3921, 0.5566], ["O", 0.6673, 0.7078, 0.8965], ["Be", 0.8882, 0.5628, 0.7323], ["O", 0.9823, 0.5819, 0.8296], ["Be", 0.7175, 0.6037, 0.8108], ["Be", 0.6356, 0.3305, 0.7553], ["O", 0.2063, 0.2785, 0.63]]}, "definitions": "The barrier for holes is the channel's valence edge less the insulator's, and that for electrons is the insulator's conduction edge less the channel's. By our own rule, the glass's valence edge passes over one filled level for every 20 anions, which in oxides usually puts it 0.2 to 0.7 eV under the highest, and with nitrogen can put it further. Its conduction edge passes over up to as many empty levels that are spread over fewer than ten atoms.", "run_times": ["r²SCAN and HSE06 on the channel's crystal in our DFT code (8 atoms): 44 s on 16 vCPUs (Intel Xeon).", "melt, quench and vibrations of the glass with PET-MAD, 6 runs (134 atoms): 3,016 to 3,770 s each on 4 vCPUs (AMD EPYC).", "r²SCAN relaxation of the glass in our DFT code, 6 runs (134 atoms): 160 to 392 s each on 16 vCPUs (AMD EPYC, Intel Xeon).", "levels of the glass in our DFT code, once with HSE06 and twice with dielectric-dependent PBE0, 6 runs (134 atoms): 211 to 524 s each on 16 vCPUs (AMD EPYC, Intel Xeon).", "melt and quench of the insulator on the channel with PET-MAD, 10 runs (271 atoms): 754 to 2,541 s each on 16 vCPUs (AMD EPYC, Intel Xeon).", "r²SCAN relaxation of the stack in our DFT code, 10 runs (271 atoms): 244 to 403 s each on 16 vCPUs (AMD EPYC, Intel Xeon)."]}